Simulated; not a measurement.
{"material": "amorphous SiO₂/largely crystalline HfO₂ with an oxide layer of 75% Li and 25% Pb", "family": "dipole layers between amorphous silica and largely crystalline hafnia", "design": {"dopant": "Li", "codopant": "Pb", "share": 25}, "added_cations_1e14_per_cm2": {"Li": 5.44, "Pb": 1.81}, "method": "Learned potentials made this structure. NEP89 quenched the two films, and PET-MAD relaxed them, and then, with every mass set to 25 u, melted the middle of the stack at 5000 K, held it at 3200 K for 4.5 ps, cooled it to 1400 K in 9 ps and then to 100 K, and relaxed it. r²SCAN at 500 eV (PAW, Γ point, dipole correction) then relaxed it for up to 12 steps, towards 0.12 eV/Å. Atoms tagged 0 stayed where the potentials put them, and those tagged 2 moved as one body. The undoped stacks' and crystalline oxides' values were calculated beforehand in the DFT code, with the same PAW files. A threshold shift is the vacuum step of a blank, which is the same stack with a layer of HfO₂, less this stack's.", "check_against_measurements": "This method missed its check: for six elements, differences between mean shifts were 0.32 V off, where 0.25 was allowed and predicting no change gives 0.44. That supports a large change's direction, and not its size. The other quantities are unchecked. No measured shift was compared for Li. No measured shift was compared for Pb.", "limits": "There is no silicon channel, gate metal or fixed charge, and the layer was put at the interface by hand. The potentials have no explicit long-range electrostatics. PET-MAD's energies favour large dipoles more than r²SCAN's do, so it probably exaggerates differences between layers. The slab's free faces can set its gap. The melt's height is fixed by an assumed volume for each oxide, which the added thickness mostly repeats.", "note": "This is one small glass. Its step scatters from glass to glass by 0.6 to 1.2 V, depending on the layer, so only the mean of many is a prediction. A state's shares are as the DFT code divides it among the atoms, and another division would give other shares.", "zero_of_the_shifts": "The blank only adds HfO₂ to HfO₂, which should shift nothing, yet its vacuum step lies 0.26 ± 0.05 V from that of the stack with no layer, for an unknown cause. So the zero of these shifts is unsure by about that much, and those from the blank were mostly more negative than the measured ones.", "threshold_shift_of_all_cells_V": {"mean": -0.996, "standard_error": 0.079, "cells": 126, "mean_from_the_stack_with_no_layer": -0.726}, "r2SCAN": {"vacuum_step_hafnia_less_silica_eV": 0.07, "slab_gap_eV": 3.554, "highest_filled_state_shares": {"O": 0.76, "Si": 0.0, "Hf": 0.04, "Li": 0.01, "Pb": 0.19}, "lowest_empty_state_shares": {"O": 0.43, "Si": 0.03, "Hf": 0.12, "Li": 0.02, "Pb": 0.4}, "threshold_shift_V": -1.571, "largest_force_left_eV_per_angstrom": 0.087, "dopants": {"Li": {"effective_coordination_number": 3.39, "oxygen_bond_angstrom": 1.962, "share_of_its_oxygens_on_Si": 0.57, "share_of_its_oxygens_on_Hf": 0.71}, "Pb": {"effective_coordination_number": 3.73, "oxygen_bond_angstrom": 2.375, "share_of_its_oxygens_on_Si": 0.22, "share_of_its_oxygens_on_Hf": 0.89}}, "Si_O_Si_bridges": 42, "oxygens_on_one_Si": 12, "O_O_bonds": 0}, "structure_from_the_learned_potentials": {"cell_angstrom": [10.5, 10.5, 28.0], "elements": "O Si O O O O Si O O O Si O O O Si O O Si O Si O Si O O O Si O Si Si O Si Si O O O O Si O O O O O Si O O O O O Si Si Si Si O O O O O O O O Si O O Si Si Si O O Si O Si O O Hf O Hf Hf Hf Hf O Hf O Hf Hf O O Hf O Hf O Hf O Hf O O Hf O O O Hf O Hf O O O O O O O O O O Hf O O O O O O O O O O O Hf Hf Hf O Hf O O Hf O O O O Hf O Hf O Hf O O O Li O Li Li O Li O Pb Pb O O Li Li", "tags": "0101000010011010010001010111010000100011110111101101010110111110100100111122112212211212121122221111122122211221212221111222122111121211122221211111111111111", "positions_angstrom": [[2.121, 7.28, 5.156], [6.208, 8.446, 9.872], [10.264, 1.556, 7.892], [2.042, 9.565, 16.946], [2.691, 8.242, 7.646], [8.355, 8.876, 6.711], [4.831, 10.38, 6.04], [0.05, 10.174, 5.931], [4.221, 2.78, 17.462], [6.27, 8.581, 8.279], [0.687, 0.964, 6.668], [1.149, 7.366, 9.826], [1.394, 2.336, 9.801], [10.127, 7.461, 5.528], [1.475, 6.273, 11.063], [0.096, 8.623, 7.943], [5.405, 4.219, 6.306], [6.152, 5.584, 9.924], [1.073, 3.748, 7.496], [0.381, 2.865, 8.651], [3.674, 9.359, 5.462], [8.302, 3.21, 10.327], [3.021, 3.514, 5.633], [10.42, 1.214, 12.748], [0.8, 4.905, 5.173], [6.242, 5.184, 15.823], [7.168, 4.358, 10.105], [6.932, 0.737, 11.248], [0.868, 6.426, 5.74], [4.714, 2.396, 14.014], [1.425, 3.586, 5.921], [3.498, 0.993, 8.263], [4.831, 1.484, 5.566], [4.603, 10.494, 7.633], [6.882, 9.711, 10.647], [6.742, 6.724, 6.549], [9.913, 8.779, 6.481], [4.023, 2.496, 7.865], [3.479, 0.776, 9.819], [4.902, 5.572, 11.003], [9.182, 2.681, 14.406], [7.579, 1.744, 10.135], [6.857, 8.356, 6.793], [5.137, 7.429, 12.817], [1.841, 4.866, 10.529], [9.552, 3.52, 9.345], [6.268, 8.217, 14.956], [1.055, 6.288, 7.359], [4.318, 7.056, 11.515], [4.987, 7.412, 14.428], [1.317, 7.613, 8.249], [0.493, 10.249, 12.382], [0.813, 2.128, 5.518], [1.582, 0.08, 11.253], [2.126, 0.716, 7.41], [5.474, 1.227, 11.71], [7.851, 0.848, 12.626], [6.137, 9.443, 5.797], [8.817, 3.185, 11.863], [0.215, 6.497, 12.078], [2.303, 1.402, 10.732], [3.094, 2.296, 11.856], [8.783, 8.548, 14.232], [5.452, 5.758, 6.92], [9.009, 2.005, 12.981], [3.242, 7.932, 6.128], [4.287, 6.706, 6.313], [4.687, 8.164, 10.373], [4.372, 2.923, 6.322], [5.309, 5.519, 8.526], [4.266, 1.497, 12.778], [6.978, 6.997, 10.151], [7.89, 4.178, 19.094], [9.739, 8.56, 18.762], [2.585, 3.384, 20.822], [4.336, 4.798, 21.308], [2.815, 10.01, 15.064], [8.137, 7.755, 15.924], [4.335, 10.046, 21.322], [6.09, 5.91, 21.028], [5.956, 3.625, 18.597], [9.584, 3.381, 20.826], [0.835, 4.796, 21.308], [2.638, 3.757, 18.41], [0.12, 6.831, 15.348], [2.585, 0.658, 21.026], [9.722, 3.358, 18.642], [4.334, 8.672, 22.793], [10.464, 7.787, 13.606], [7.832, 3.423, 22.781], [0.653, 0.558, 17.358], [4.179, 7.668, 17.842], [9.586, 2.13, 22.41], [2.585, 8.632, 20.838], [4.332, 3.426, 22.779], [0.836, 10.044, 21.322], [9.588, 9.636, 16.978], [4.335, 0.254, 16.137], [1.259, 2.252, 18.286], [2.76, 8.68, 18.642], [1.403, 1.138, 15.557], [7.837, 4.796, 21.312], [0.835, 6.23, 22.839], [8.116, 9.849, 19.248], [4.336, 0.987, 22.838], [6.083, 3.386, 20.824], [6.083, 8.634, 20.838], [6.404, 1.714, 17.946], [9.327, 1.599, 17.731], [0.836, 0.986, 22.84], [0.838, 3.425, 22.779], [5.052, 5.856, 14.945], [2.586, 7.377, 22.417], [4.306, 4.616, 19.272], [7.841, 6.23, 22.842], [9.585, 0.653, 21.03], [6.088, 0.659, 21.028], [0.768, 9.958, 19.162], [6.998, 8.898, 17.157], [7.662, 5.881, 15.433], [2.127, 4.874, 16.877], [9.587, 5.908, 21.024], [9.584, 8.63, 20.837], [4.336, 6.231, 22.837], [0.467, 5.978, 17.163], [7.834, 10.044, 21.324], [6.086, 2.134, 22.409], [0.746, 4.689, 19.127], [7.764, 0.279, 17.449], [7.055, 0.692, 15.557], [1.007, 7.423, 18.494], [2.586, 2.135, 22.408], [4.102, 10.029, 19.241], [2.584, 5.91, 21.023], [9.981, 9.126, 11.89], [1.148, 9.458, 13.699], [5.493, 1.886, 15.804], [7.836, 0.985, 22.843], [9.587, 7.376, 22.417], [0.836, 8.672, 22.793], [6.087, 7.379, 22.419], [2.755, 6.987, 11.835], [7.831, 8.67, 22.795], [6.548, 3.614, 15.647], [4.427, 0.869, 18.102], [3.607, 0.151, 13.312], [8.467, 3.994, 15.504], [7.328, 9.898, 14.13], [5.973, 5.283, 17.41], [3.395, 4.118, 10.931], [9.884, 4.249, 16.834], [6.136, 7.354, 18.772], [0.903, 3.21, 14.905], [3.646, 8.18, 14.901], [9.072, 6.999, 17.662], [5.195, 8.993, 16.465], [9.888, 8.032, 10.464]]}, "structure_after_r2SCAN": {"cell_angstrom": [10.5, 10.5, 28.0], "elements": "O Si O O O O Si O O O Si O O O Si O O Si O Si O Si O O O Si O Si Si O Si Si O O O O Si O O O O O Si O O O O O Si Si Si Si O O O O O O O O Si O O Si Si Si O O Si O Si O O Hf O Hf Hf Hf Hf O Hf O Hf Hf O O Hf O Hf O Hf O Hf O O Hf O O O Hf O Hf O O O O O O O O O O Hf O O O O O O O O O O O Hf Hf Hf O Hf O O Hf O O O O Hf O Hf O Hf O O O Li O Li Li O Li O Pb Pb O O Li Li", "tags": "0101000010011010010001010111010000100011110111101101010110111110100100111122112212211212121122221111122122211221212221111222122111121211122221211111111111111", "positions_angstrom": [[2.121, 7.28, 5.156], [6.249, 8.481, 9.88], [10.264, 1.556, 7.892], [1.999, 9.71, 17.056], [2.691, 8.242, 7.646], [8.355, 8.876, 6.711], [4.831, 10.38, 6.04], [0.05, 10.174, 5.931], [4.16, 2.907, 17.549], [6.27, 8.581, 8.279], [0.687, 0.964, 6.668], [1.161, 7.337, 9.822], [1.405, 2.387, 9.806], [10.127, 7.461, 5.528], [1.477, 6.349, 11.153], [0.096, 8.623, 7.943], [5.405, 4.219, 6.306], [6.137, 5.617, 9.937], [1.073, 3.748, 7.496], [0.381, 2.865, 8.651], [3.674, 9.359, 5.462], [8.291, 3.24, 10.329], [3.021, 3.514, 5.633], [10.407, 1.344, 12.863], [0.8, 4.905, 5.173], [6.182, 5.345, 15.952], [7.15, 4.385, 10.105], [6.954, 0.754, 11.277], [0.868, 6.426, 5.74], [4.842, 2.458, 13.997], [1.425, 3.586, 5.921], [3.498, 0.993, 8.263], [4.831, 1.484, 5.566], [4.603, 10.494, 7.633], [6.957, 9.736, 10.638], [6.742, 6.724, 6.549], [9.913, 8.779, 6.481], [4.023, 2.496, 7.865], [3.443, 0.777, 9.817], [4.906, 5.662, 11.037], [9.08, 2.845, 14.435], [7.56, 1.778, 10.154], [6.857, 8.356, 6.793], [5.118, 7.517, 12.892], [1.81, 4.881, 10.784], [9.536, 3.522, 9.324], [6.232, 8.384, 15.017], [1.055, 6.288, 7.359], [4.34, 7.155, 11.564], [4.952, 7.565, 14.509], [1.317, 7.613, 8.249], [0.478, 10.381, 12.482], [0.813, 2.128, 5.518], [1.573, 0.205, 11.353], [2.126, 0.716, 7.41], [5.464, 1.131, 11.735], [7.852, 0.935, 12.656], [6.137, 9.443, 5.797], [8.816, 3.252, 11.856], [0.205, 6.685, 12.121], [2.325, 1.474, 10.756], [3.178, 2.36, 11.843], [8.774, 8.682, 14.347], [5.452, 5.758, 6.92], [8.981, 2.121, 13.028], [3.242, 7.932, 6.128], [4.287, 6.706, 6.313], [4.733, 8.243, 10.412], [4.372, 2.923, 6.322], [5.309, 5.519, 8.526], [4.301, 1.538, 12.814], [6.985, 7.016, 10.144], [7.83, 4.292, 19.199], [9.687, 8.671, 18.886], [2.521, 3.499, 20.939], [4.271, 4.913, 21.425], [2.759, 10.159, 15.182], [8.077, 7.929, 16.047], [4.27, 10.161, 21.438], [6.025, 6.025, 21.145], [5.896, 3.75, 18.714], [9.52, 3.496, 20.943], [0.77, 4.911, 21.425], [2.588, 3.862, 18.516], [0.174, 6.936, 15.42], [2.52, 0.773, 21.142], [9.664, 3.485, 18.755], [4.27, 8.787, 22.91], [10.438, 7.922, 13.722], [7.767, 3.538, 22.898], [0.582, 0.684, 17.476], [4.122, 7.809, 17.961], [9.522, 2.245, 22.527], [2.52, 8.747, 20.955], [4.267, 3.541, 22.896], [0.772, 10.159, 21.438], [9.514, 9.745, 17.091], [4.292, 0.406, 16.212], [1.194, 2.367, 18.408], [2.701, 8.819, 18.765], [1.321, 1.278, 15.674], [7.773, 4.911, 21.428], [0.77, 6.345, 22.956], [8.052, 9.96, 19.356], [4.271, 1.102, 22.955], [6.018, 3.501, 20.941], [6.018, 8.749, 20.955], [6.339, 1.841, 18.034], [9.262, 1.728, 17.841], [0.771, 1.101, 22.957], [0.774, 3.54, 22.896], [5.004, 6.021, 15.06], [2.521, 7.492, 22.534], [4.24, 4.721, 19.384], [7.776, 6.345, 22.959], [9.52, 0.768, 21.147], [6.023, 0.774, 21.145], [0.7, 10.075, 19.268], [6.909, 9.027, 17.267], [7.602, 6.048, 15.576], [2.063, 4.965, 16.977], [9.522, 6.023, 21.141], [9.519, 8.745, 20.954], [4.271, 6.346, 22.954], [0.427, 6.1, 17.27], [7.769, 10.159, 21.44], [6.021, 2.249, 22.526], [0.677, 4.82, 19.228], [7.705, 0.408, 17.585], [7.04, 0.817, 15.664], [0.96, 7.548, 18.588], [2.522, 2.25, 22.524], [4.033, 10.176, 19.346], [2.52, 6.026, 21.14], [9.964, 9.27, 11.976], [1.112, 9.593, 13.809], [5.483, 2.006, 15.879], [7.771, 1.1, 22.96], [9.522, 7.492, 22.534], [0.771, 8.787, 22.91], [6.023, 7.494, 22.536], [2.77, 7.107, 11.847], [7.766, 8.785, 22.912], [6.476, 3.774, 15.757], [4.368, 1.005, 18.184], [3.536, 0.284, 13.413], [8.389, 4.116, 15.607], [7.295, 10.03, 14.227], [5.908, 5.423, 17.538], [3.401, 4.223, 11.217], [9.827, 4.361, 16.926], [6.089, 7.491, 18.898], [0.807, 3.363, 15.035], [3.611, 8.337, 14.97], [9.035, 7.126, 17.746], [5.108, 9.119, 16.58], [9.958, 8.004, 10.696]]}, "run_times": ["melt and quench of 2 cells with the learned potential PET-MAD, 64 runs (157 atoms): 3,296 to 5,521 s each on 4 vCPUs (AMD EPYC, Intel Xeon).", "r²SCAN relaxation, 126 runs (157 atoms): 100 to 691 s each on 16 vCPUs (AMD EPYC, Intel Xeon).", "HSE06 single point, 4 runs (157 atoms): 333 to 671 s each on 16 vCPUs (AMD EPYC, Intel Xeon)."]}